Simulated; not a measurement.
{"formula": "C7H7CoNO6", "space_group": "C2/c", "property": "lattice thermal conductivity", "of": {"temperature_K": 300}, "method": {"name": "the phonons' Boltzmann equation with three-phonon, four-phonon and isotope scattering but none by spins, and wave-like tunnelling between branches, on forces from r²SCAN+rVV10", "program": "The DFT code, phono3py 4.13 and FourPhonon 1.3, with our own scripts for the force constants", "known_error": "In our tests near 300 K, some in PBEsol, crystals that were too anharmonic for this method or had imaginary modes came out at 0.3 to 4 times the measured value."}, "notes": ["The forces are those of the antiferromagnetic state that was calculated, at 0 K. Heat that the spins carry is left out, and so is their scattering of phonons. That scattering would lower the lattice's part, above all where the spins are disordered. In our test at 300 K, MnF₂, MnO and MnTe, and NiO and Fe₂O₃ with a U, came out at 0.7 to 1.4 times their measured conductivities, but Cr₂O₃ at 3.4 times.", "An element's sites are numbered in the order in which the structure lists them.", "Wavevectors q are in the reciprocal axes of the conventional cell.", "The remaining notes are on the crystal's structure and ground state.", "Without a U, the gap in r²SCAN+rVV10 of a compound with moments on an open d shell can be several times too narrow.", "r²SCAN+rVV10 can choose the wrong magnetic order, or give one to a crystal that really has none."], "caution": "Some of these results are doubtful; see the notes after them.", "structure": {"cell": {"a": 9.773, "b": 11.949, "c": 7.216, "beta": 105.64}, "sites": [["N", "4e", 0, 0.1544, 0.25], ["H", "4e", 0, 0.8301, 0.25], ["H", "8f", 0.0656, 0.3966, 0.6109], ["H", "8f", 0.1132, 0.2718, 0.5975], ["H", "8f", 0.2029, 0.1454, 0.2187], ["Co", "4e", 0, 0.3354, 0.25], ["C", "4e", 0, 0.9208, 0.25], ["C", "8f", 0.1141, 0.0966, 0.2357], ["C", "8f", 0.1201, 0.0198, 0.7401], ["C", "8f", 0.2459, 0.4224, 0.2643], ["O", "8f", 0.0358, 0.3252, 0.5451], ["O", "8f", 0.1306, 0.4764, 0.2215], ["O", "8f", 0.253, 0.1796, 0.6908]], "relaxed_in": "r²SCAN+rVV10", "starting_structure": "a measured one from the Crystallography Open Database"}, "values": {"conductivity_W_per_m_K": null}, "ground_state": {"method": "r²SCAN+rVV10", "program": "dft", "energy_above_hull_meV_per_atom": 146, "magnetic_order": "antiferromagnetic"}, "notes_on_the_results": {"notes": ["The conductivity isn't settled, since the calculation gives its phonons a mean width of 10.4% of their frequencies, which is too wide for the method, whose limit is 8%. That width may be the method's error, since the crystal has stiff bonds, with phonons up to 3466 cm⁻¹, and where such bonds swing, as in a molecular ion, this method can overstate four-phonon scattering. Without four-phonon scattering, whose calculated rates are unsure once they are so high, the mean width would be 3.6%. The fitted force constants give no imaginary phonon.", "Much of the heat would pass by tunnelling between modes, which this method overestimates in a crystal of weakly bound layers, chains or molecules. The solution itself came to 1.42 W/(m K), as a mean over directions. That and the figures below may be far off, and count as no values. In our tests, crystals that were too anharmonic mostly came out at 0.4 to 0.9 times their measured conductivities, but CuI at 4 times. The force constants were fitted to the forces in 70 randomly displaced supercells, with Born charges found by perturbation theory with PBEsol+U, on the crystal as relaxed in that, with a U of 3.32 eV on Co.", "By direction, the solution came to 1.68 W/(m K) along a, 1.76 along b and 0.82 along c. The lowest isn't settled, since much of it is tunnelling between modes, which this method overestimates across weakly bound layers or chains.", "The heat capacity is 2.01 MJ/(m³ K). In displacements as large as classical thermal motion's, the cubic forces are 13% of the harmonic ones. The strongest bonds set that figure, which says little of a loosely held atom. Over all the modes, most of which carry little heat, the phonons' widths are on average 10.4% of their frequencies, and would be 3.6% without four-phonon scattering. Four-phonon collisions make 33% of the scattering of those that carry the heat.", "Half of the heat is carried by phonons below 46 cm⁻¹, and nine tenths below 216, in a spectrum that reaches 3466 and whose widest gap runs from 1677 to 3187. Half is carried by free paths of over 7.8 nm, in modes that hold 0.75% of the heat capacity. Half is carried by phonons that are faster than 2.2 km/s, and half by those that live longer than 2.2 ps. These medians follow whichever modes still carry the heat, so more scattering can raise them.", "By frequency, in steps of 50 cm⁻¹ from zero, the shares of the heat are 53, 24, 7, 5, 3, 1, 1 and 4%, with 3% above 400. By branch, counted from the lowest at each wavevector, the first 6 carry 33, 22, 7, 8, 3 and 2%, and the other 126 together 25%.", "These are the 8 modes with the largest shares of the heat on this mesh of 90 wavevectors, each with its number of equivalent wavevectors, its frequency, speed and lifetime, and their joint share: branch 2 at q = (0, 0, 1/5), ×2, 22 cm⁻¹, 2.2 km/s, 21 ps, 6.5%; branch 1 at q = (0, 1/3, 0), ×2, 21 cm⁻¹, 2.5 km/s, 14 ps, 5.5%; branch 4 at q = (0, 1/3, 0), ×2, 64 cm⁻¹, 5.9 km/s, 2.1 ps, 4.3%; branch 3 at q = (0, 0, 1/5), ×2, 33 cm⁻¹, 3.4 km/s, 6.0 ps, 4.2%; branch 1 at q = (1/3, 1/3, −1/5), ×4, 33 cm⁻¹, 2.2 km/s, 5.9 ps, 3.4%; branch 1 at q = (1/3, 0, 0), ×2, 24 cm⁻¹, 2.6 km/s, 6.5 ps, 3.4%; branch 1 at q = (0, 0, 1/5), ×2, 14 cm⁻¹, 1.6 km/s, 21 ps, 3.3%; branch 2 at q = (0, 1/3, 1/5), ×4, 34 cm⁻¹, 2.5 km/s, 4.5 ps, 3.2%. The modes nearest Γ also stand for the longer waves that the mesh misses, so their shares, and those of the lowest frequencies, depend on the mesh. The four-phonon rates are sampled at random, so the lifetime and share of a mode that is scattered mostly that way can be far off.", "It would be 32% higher without four-phonon scattering, the same with one isotope of each element, and the same by relaxation times. Tunnelling between modes gives 57% of it, or 0.81 W/(m K), which is left out of the shares of the heat above. Our own correction for the longest sound waves, which phono3py's mesh samples poorly, gives 9% of the conductivity. In grains of 100 nm, whose walls scatter every phonon, it is 1.35 W/(m K), or 95% as much. That includes 0.81 W/(m K) of tunnelling, which was calculated again with the walls' scattering added to the modes' widths. Of the heat in those grains, tunnelling aside, half is carried below 53 cm⁻¹ and nine tenths below 231, and the lowest three branches carry 58%. Tunnelling isn't calculated again for the mean values without four-phonon scattering and with one isotope of each element, but is held at 0.81 W/(m K).", "By the fitted force constants, the lowest optical mode at Γ is 52 cm⁻¹, moving the atoms mostly along a, with 33% of its kinetic energy on C (11% on C2), 30% on O (16% on O2) and 28% on Co; and the lowest mode of the waves that double the cell, at q = (0, 0, 1/2), is 36 cm⁻¹, moving the atoms mostly along a, with 35% of its kinetic energy on O (14% on O2 and 12% on O3), 34% on C and 23% on Co. Under 40 cm⁻¹ the fit can be off by tens of cm⁻¹, and can hide a weak instability. A mode can be low because its atoms are heavy, so these shares needn't show which atom is held most loosely.", "At 300 K its phonons are strongly damped. Heat then also shifts their frequencies, which is left out, and can change the value by a third or more. The widths and the four-phonon share may be too high, and the conductivity too low, since the crystal has stiff bonds, with phonons up to 3466 cm⁻¹, and where such bonds swing, as in a molecular ion, this method can overstate four-phonon scattering. Hydrogen's zero-point motion is large, and its effect on the force constants is left out. In our test, r²SCAN gave LiH 1.5 times its measured conductivity, and NaH 3 times a pressed pellet's.", "A separate calculation of its harmonic spectrum, by frozen waves, found no imaginary mode at its own wavevectors."]}, "run_times": {"this_property": ["Drawing of randomly displaced supercells: 10 s on 4 vCPUs (AMD EPYC).", "r²SCAN+rVV10 single point, 74 runs (spin-polarised): from 15 s (132 atoms, 6 k-points) to 3.7 min (220 atoms, 9 k-points) on 16 vCPUs, summing to 1.7 h.", "PBEsol+U single point, 2 runs (44 atoms, 24 k-points, spin-polarised): 16 to 24 s each on 16 vCPUs (Intel Xeon).", "PBEsol+U search for the lowest filling of the orbitals (44 atoms, 8 k-points, spin-polarised, light settings): 41 s on 4 vCPUs (Intel Xeon).", "PBEsol+U relaxation, 3 runs (44 atoms, spin-polarised): from 15 s (3×3×3 k-mesh, 2 steps) to 70 s (96 k-points, 2 steps) on 16 vCPUs, summing to 1.8 min.", "PBEsol+U single point with band energies, 3 runs (44 atoms, 96 k-points, spin-polarised): from 52 s (bands at 20 k-points) to 2.2 min (bands at 75 k-points) on 16 vCPUs (Intel Xeon), summing to 4.8 min.", "PBEsol+U DFPT permittivity and Born charges with their ground state (44 atoms, 45 k-points, further k-points of its own for the field's response, spin-polarised): 2.4 min on 16 vCPUs (AMD EPYC).", "phono3py and FourPhonon, phonon Boltzmann transport with three-phonon scattering and randomly sampled four-phonon processes, after a fit of force constants to given forces (44 atoms, 90 three-phonon q-points): 17 min on 16 vCPUs (AMD EPYC).", "Together these used 34 vCPU-hours."]}}